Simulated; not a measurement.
{"formula": "KNpGeO5", "space_group": "C2/c", "property": "band gap", "method": {"name": "HSE06, without phonons or spin–orbit coupling", "program": "dft", "known_error": "We have no test on such magnets, and in our tests on four magnetic dioxides of actinides HSE06 missed the measured gap by 0.3 eV on average."}, "notes": ["Whether the gap is direct is judged in the zone of the magnetic cell, which is twice as large as the crystal's primitive cell and folds its bands.", "Spin–orbit coupling, which is left out, splits a partly filled f shell, and may change this gap markedly.", "The remaining notes are on the crystal's structure and ground state.", "A partly filled 5f shell has several states in r²SCAN, and a calculation can end in one that is up to 0.1 eV per atom above the lowest, with another gap and another ranking of the magnetic orders.", "The ground state's moments on neptunium are the spins alone, without the orbital moments that spin–orbit coupling brings. The real moments on neptunium, and their order, may be quite different, or they may vanish.", "r²SCAN puts the filled 5f levels of neptunium too high and the empty ones too low, so the real gap may be much wider than r²SCAN's, as it was by 1.5 to 2 eV in our tests of three dioxides.", "r²SCAN can choose the wrong magnetic order, or give one to a crystal that really has none."], "caution": "The crystal's structure or ground state is in some doubt; see the notes after the results.", "values": {"band_gap_eV": 3.3, "gap_type": "direct", "least_direct_gap_eV": 3.3, "band_gap_with_spin_orbit_eV": null}, "structure": {"cell": {"a": 7.261, "b": 9.679, "c": 7.873, "beta": 114.79}, "sites": [["K", "4e", 0, 0.334, 0.25], ["Np", "4a", 0, 0, 0], ["Ge", "4e", 0, 0.6873, 0.25], ["O", "4e", 0, 0.0655, 0.25], ["O", "8f", 0.0897, 0.2088, 0.6172], ["O", "8f", 0.1927, 0.4245, 0.899]], "relaxed_in": "r²SCAN", "starting_structure": "a calculated one from the Alexandria database"}, "ground_state": {"method": "r²SCAN", "program": "dft", "energy_above_hull_meV_per_atom": 46, "band_gap_eV": 1.15, "band_gap_with_spin_orbit_eV": 0.81, "magnetic_order": "antiferromagnetic"}, "notes_on_the_results": {"notes": ["HSE06 with spin–orbit coupling isn't set up here for magnets. The change that the coupling makes in r²SCAN would leave a gap of 2.96 eV, but what it does to this partly filled shell there needn't hold in HSE06.", "The remaining notes are on the crystal's structure and ground state.", "The ground state's band edges weren't searched for again with spin–orbit coupling, so its gap with that may be too wide."]}, "run_times": {"this_property": ["HSE06 single point with band energies, 2 runs (32 atoms, 18 k-points, bands at 8 k-points, spin-polarised): 14 to 28 min each on 32 vCPUs (Intel Xeon).", "PBEsol+U single point, 2 runs (32 atoms, 6 k-points, spin-polarised): 29 s to 2.1 min each on 4 vCPUs (Intel Xeon).", "PBEsol+U search for the lowest filling of the orbitals (32 atoms, 6 k-points, spin-polarised, light settings): 3.1 min on 4 vCPUs (Intel Xeon).", "Together these used 23 vCPU-hours."]}}